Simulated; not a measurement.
{"formula": "IrPTe", "space_group": "Pbca", "property": "spin–orbit splittings at the band edges", "method": {"name": "r²SCAN with spin–orbit coupling", "program": "dft", "known_error": "In our tests on 11 semiconductors with no atom heavier than tellurium, r²SCAN's split-off energies were typically 5% under the measured ones (in Carrier and Wei, arXiv:cond-mat/0403409), while its gaps are usually too narrow, and its spin splittings have had only one test against measurement (Sakano et al., arXiv:1205.3005)."}, "notes": ["The bands, and so the gap, were made self-consistent with spin–orbit coupling, with no atom moved.", "The crystal has an inversion, which with time reversal keeps every level twofold, so no band's spins are split.", "Coordinates of k are in the reciprocal axes of the conventional cell.", "The remaining notes are on the crystal's structure and ground state.", "A real form can lie above another if it is made at high pressure or temperature. DFT can also misrank two forms, as r²SCAN puts rutile above anatase, and hcp Co above bcc."], "caution": "The crystal's structure or ground state is in some doubt; see the notes after the results.", "values": {"r²SCAN_gap_without_the_coupling_eV": 1.05, "r²SCAN_gap_with_the_coupling_eV": 1.06, "valence_top_at": "near k = (0.46, 0, 0)", "conduction_bottom_at": "near k = (0.33, 0, 0)", "valence_spin_splitting_meV": 0, "valence_spin_splitting_coefficient_α_eV_Å": 0, "conduction_spin_splitting_meV": 0, "conduction_spin_splitting_coefficient_α_eV_Å": 0}, "structure": {"cell": {"a": 6.069, "b": 6.089, "c": 12.305}, "sites": [["Ir", "8c", 0.0209, 0.174, 0.1418], ["P", "8c", 0.123, 0.5455, 0.1898], ["Te", "8c", 0.1197, 0.2112, 0.9271]], "relaxed_in": "r²SCAN", "starting_structure": "a calculated one from the Materials Project"}, "ground_state": {"method": "r²SCAN", "program": "dft", "energy_above_hull_meV_per_atom": 36, "magnetic_order": "none"}, "notes_on_the_results": {"notes": ["Without the coupling, neither edge is a threefold level that lies clear of the other bands, so no split-off energy is given.", "The remaining notes are on the crystal's structure and ground state.", "Another structure of this formula, one built by analogy with a form of IrAsTe, in space group P2_13, lies 28 meV per atom below the crystal.", "Without spin–orbit coupling, a narrow gap in r²SCAN of a compound of Sb, Te, Hg or Tl can be too wide as well as too narrow."]}, "run_times": {"this_property": ["r²SCAN+SOC single point with band energies (24 atoms, 24 k-points, with a search for the band edges over many further k-points): 33 s on 16 vCPUs (AMD EPYC)."]}}